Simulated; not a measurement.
{"formula": "Li3FeIrO5", "space_group": "P-1", "property": "altermagnetism and spin splitting", "method": {"name": "r²SCAN+U (U = 2.5 eV on Fe)", "program": "dft", "known_error": "Its classing of a given order agreed with a second analysis for all 137 antiferromagnets in our tests, so it is as sure as the calculated order and structure."}, "notes": ["These values belong to the calculated collinear order, which may well not be the real one, and another order would have others.", "The values leave out spin–orbit coupling.", "The remaining notes are on the crystal's structure and ground state.", "In our tests on oxides, the gap in r²SCAN with a U missed measured ones by 0.5 eV on average, and was about as often too wide as too narrow.", "r²SCAN+U can choose the wrong magnetic order, or give one to a crystal that really has none."], "caution": "The crystal's structure or ground state is in some doubt; see the notes after the results.", "structure": {"cell": {"a": 5.156, "b": 5.917, "c": 6.584, "alpha": 105, "beta": 97.45, "gamma": 107.49}, "sites": [["Li", "1a", 0, 0, 0], ["Li", "1c", 0, 0.5, 0], ["Li", "2i", 0.1921, 0.4021, 0.4044], ["Li", "2i", 0.3821, 0.8057, 0.8136], ["Fe", "2i", 0.1934, 0.8837, 0.382], ["Ir", "2i", 0.4095, 0.3216, 0.8208], ["O", "2i", 0.1028, 0.444, 0.7009], ["O", "2i", 0.116, 0.9788, 0.6974], ["O", "2i", 0.2943, 0.3413, 0.1049], ["O", "2i", 0.3055, 0.8447, 0.1078], ["O", "2i", 0.4906, 0.2429, 0.5263]], "relaxed_in": "r²SCAN+U (U = 2.5 eV on Fe)", "starting_structure": "a calculated one from the Materials Project"}, "values": {"is_altermagnet": false, "largest_spin_moment_within_a_sphere_μB": 3.9}, "ground_state": {"method": "r²SCAN+U", "program": "dft", "energy_above_hull_meV_per_atom": 28, "magnetic_order": "antiferromagnetic"}, "notes_on_the_results": {"notes": ["In the calculated order, spins are parallel out to 3.05 Å, and opposed in all of the Fe–Fe pairs at 3.10 Å. The real crystal's pattern can be another.", "It isn't an altermagnet, since a translation takes one spin's atoms to the other's, which makes the two spins' bands the same at every k-point. None of the orders that were searched is one.", "The remaining notes are on the crystal's structure and ground state.", "Started from a learned potential's guess instead, DFT relaxes the crystal into another form, with space group P-1 and 9.15 Å³ per atom, which is 3 meV per atom lower.", "Against the structure on which the magnetic orders were first compared, the lowest one's relaxation strains the crystal by up to 1.7% and shifts atoms by up to 0.08 Å."]}}